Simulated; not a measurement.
{"step": "CH4* → CH3* + H*", "covered_by": "CH3*, 8 in the cell, or 7.1 a nm²", "face": "Mo(110)", "about": "Part of a network of reactions for the thermal atomic layer deposition of Mo on itself. The slab was cut from the crystal at rev-vdW-DF2's lattice (a = 3.149 Å), and is 6.7 Å thick, with its lowest 50% of atoms held. In rev-vdW-DF2's tests of this slab with Cl, CO and an adatom, a finer k-mesh than the energies' moved an energy of adsorption by up to 0.03 eV (1.5%), a wider cell (where the site was the same) by 0.02 eV (0.8%), and more held layers by 0.02 eV (0.9%), where the percentages are of those energies' mean size. ", "method": "Plane-wave PAW DFT in our DFT code. rev-vdW-DF2 made the structures and vibrations, from starts that learned potentials proposed, and r²SCAN+rVV10, optB88-vdW and RPBE are single points on those structures. optB88-vdW is close kin to rev-vdW-DF2, so their agreement shows little. RPBE has no dispersion, so it binds large fragments too weakly, to the slab and to each other. A star marks what is adsorbed. Energies are electronic, with no zero-point energy unless they say so. PET-MAD ran with D3 dispersion. The slab is Mo64, with its lowest 32 atoms held, in a cell of 1.12 nm² by 25 Å, with a dipole correction. Its k-mesh is 2×2 shifted for structures and 3×3 for energies, which are extrapolated from a Gaussian smearing of 0.2 eV. Each energy had a search for lower electronic states. rev-vdW-DF2's also tested for a magnet, and the other methods have spin only where it found one. In a bond or a structure the slab's atoms are marked (s) and the layer's (l), and z is from the slab's highest atom under the layer alone. Atoms count as bonded within 1.22 times the sum of their covalent radii plus 0.1 Å, and hollows of different stacking aren't told apart. Wavenumbers are with the slab held still, so by the reduced mass the stretch of a bond to one of its atoms is too low, by up to about half where that atom is much the lighter. The layer is held still too, so the stretch of a heavy atom's bond to one of its light atoms can be several times too low. The layer's copies are spectators, and whatever the equation names is added to them. Every structure has that same count, which stay whole on the slab but are arranged anew, and its energy is taken against the layer alone, as its own search arranged it, which needn't be the lowest way. What is added can squeeze the spectators into the rest of a small cell, which can cost more than on a wide face at this coverage. Only a metal atom that is added, bare or in a complex, may bond to spectators, and not if one of its ligands is their like. Any other bond to one counts as another species, and so as another step. Whether such a layer would form, or last at a process's temperature, isn't tested here. Each reactant and product is at its lowest found, in a cell of its own with the whole layer.", "the_layer_alone_in_rev-vdW-DF2": {"copies_by_their_bonds": {"C to 2 Mo; H to 1 Mo": 3, "C to 3 Mo": 3, "C to 2 Mo": 2}}, "search": "The learned potential PET-MAD began 18 scans and 40 guesses with the bonds half made, tried tops in 112 further arrangements of the spectators, and refined the lowest. DFT tried 3 of its lowest paths, and a lower one may exist. Moves between sites, of the spectators too, are taken to be faster than the step.", "known_errors": ["Against 15 barriers of small molecules on Ru, Rh, Ir and NiAl, derived from measurements (three are those of functionals that match molecular beams, one of them RPBE), the mean absolute error was 0.41 eV (46% of the mean size) in rev-vdW-DF2, 0.50 (55%) in r²SCAN+rVV10, 0.35 (39%) in optB88-vdW and 0.16 (18%) in RPBE. On average rev-vdW-DF2 put the 7 from the gas 0.56 eV (77%) too low, the 5 splittings on the surface 0.29 eV (31%) too low and the 3 recombinations 0.28 eV (22%) too high. In rev-vdW-DF2, 29 differences between them of over 0.2 eV (0.87 on average) were 58% off, and 86% had the right sign. So rev-vdW-DF2 missed our pass mark (0.2 eV and 25%, with differences under 50% off and 85% right in sign). RPBE met it. Trends between faces are barely tested. No measured case had a halogen, a precursor or a large ligand, or was on Mo or a silicide.", "That check is of clean faces. Among spectators only two values were checked, water's binding among O on Ru and CO's barrier to burning among O on Rh (with 0.44 of a layer, against the measured 0.5), and the mean absolute error was 0.18 eV (20% of the mean size) in rev-vdW-DF2, 0.33 (37%) in r²SCAN+rVV10, 0.18 (21%) in optB88-vdW and 0.27 (30%) in RPBE. These are too few for a pass.", "A lower arrangement may exist. A fragment that is no step's reactant has seldom had such a start.", "Of 161 random states and tops on covered faces, a search twice as long from another seed found one lower by over 0.1 eV for 29 (18%), by 1.12 eV at most, and only a higher one for 25. It found one for 1 of the 2 that had none.", "In 14 random cases with no spin in the narrower cells, VASP's r²SCAN+rVV10 gave the saddles' heights over their two ends within 0.008 eV of this program's on average (1.0% of their mean size), and 0.04 eV at worst."], "outcome": "The top is a saddle that was converged on DFT's forces, with a negative curvature along its mode. DFT relaxations from its two sides gave the structures before and after it. Those could stop at 0.05 eV/Å, so either may be a shelf and no true minimum.", "top_above_the_reactants_eV": {"covered": {"rev-vdW-DF2": 1.15, "r²SCAN+rVV10": 1.16, "optB88-vdW": 1.17, "RPBE": 1.6, "range": "0.45 eV, 35% of their mean size (0.02 eV without RPBE)"}, "clean": {"rev-vdW-DF2": 0.69, "r²SCAN+rVV10": 0.65, "optB88-vdW": 0.8, "RPBE": 1.06}}, "top_above_the_free_molecule_eV": {"covered": {"rev-vdW-DF2": 1.05, "r²SCAN+rVV10": 1.01, "optB88-vdW": 1.09, "RPBE": 1.88, "range": "0.87 eV, 69% of their mean size (0.08 eV without RPBE)", "signs": "agree"}, "clean": {"rev-vdW-DF2": 0.57, "r²SCAN+rVV10": 0.49, "optB88-vdW": 0.65, "RPBE": 1.14}}, "top_above_the_products_eV": {"covered": {"rev-vdW-DF2": 1.07, "r²SCAN+rVV10": 1.16, "optB88-vdW": 1.05, "RPBE": 0.97, "range": "0.19 eV, 18% of their mean size (0.11 eV without RPBE)"}, "clean": {"rev-vdW-DF2": 1.49, "r²SCAN+rVV10": 1.61, "optB88-vdW": 1.48, "RPBE": 1.39}}, "reaction_energy_eV": {"covered": {"rev-vdW-DF2": 0.07, "r²SCAN+rVV10": 0.0, "optB88-vdW": 0.12, "RPBE": 0.62, "range": "0.62 eV, 306% of their mean size (0.12 eV without RPBE)", "signs": "too near zero to tell"}, "clean": {"rev-vdW-DF2": -0.81, "r²SCAN+rVV10": -0.96, "optB88-vdW": -0.68, "RPBE": -0.33}}, "rise_of_the_top_from_the_clean_face_eV": {"rev-vdW-DF2": 0.48, "r²SCAN+rVV10": 0.52, "optB88-vdW": 0.45, "RPBE": 0.74, "range": "0.29 eV, 53% of their mean size (0.07 eV without RPBE)", "signs": "agree"}, "rates": {"about": "By transition-state theory, at kT/h over the highest in free energy of the top and the two sides, with no tunnelling, diffusion or count of equivalent paths. Where two fragments meet, a constant is per site, and is to be multiplied by both coverages. The adsorbate's atoms vibrate harmonically on a rigid slab, with imaginary modes and those under 50 cm⁻¹ raised to that, which understates the entropy of what is loosely bound. They leave out the layer's own vibrations and the entropy of its arrangements.", "°C": [200, 300, 400], "forward": {"rev-vdW-DF2_zero_point_change_to_the_top_eV": -0.12, "rev-vdW-DF2_prefactor_over_the_top_at_300_°C_per_s": "1.1e+10", "log10_rate_constant_per_s": {"rev-vdW-DF2": [-0.8, 1.0, 2.3], "r²SCAN+rVV10": [-1.0, 0.9, 2.2], "optB88-vdW": [-1.1, 0.8, 2.2], "RPBE": [-5.6, -2.9, -1.0], "range": [4.8, 3.9, 3.3], "range_without_RPBE": [0.3, 0.2, 0.1]}}, "backward": {"rev-vdW-DF2_zero_point_change_to_the_top_eV": -0.03, "rev-vdW-DF2_prefactor_over_the_top_at_300_°C_per_s": "1.9e+13", "log10_rate_constant_per_s": {"rev-vdW-DF2": [2.0, 4.1, 5.5], "r²SCAN+rVV10": [1.1, 3.3, 4.8], "optB88-vdW": [2.2, 4.2, 5.6], "RPBE": [3.1, 4.9, 6.2], "range": [2.0, 1.6, 1.4], "range_without_RPBE": [1.1, 0.9, 0.8]}}, "from_the_gas": {"about": "Of an ideal gas that is trapped at every collision, and then either leaves or takes this step, on 15 sites a nm². It assumes a free way to where the path begins, which may be a ready hole in the layer, so the real chance may be orders of magnitude lower.", "collisions_per_site_and_s_at_10_Pa": [20000.0, 18000.0, 17000.0], "log10_chance_per_collision_if_the_way_in_is_free": {"rev-vdW-DF2": [-12.8, -10.9, -9.6], "r²SCAN+rVV10": [-12.4, -10.6, -9.3], "optB88-vdW": [-13.3, -11.3, -9.9], "RPBE": [-21.7, -18.3, -15.8], "range": [9.3, 7.7, 6.5], "range_without_RPBE": [0.9, 0.7, 0.6]}}}, "in_rev-vdW-DF2": {"apart": {"CH4*": "it lies clear of the slab", "CH3*": "C to 2 Mo; H to 1 Mo", "H*": "H to 3 Mo"}, "along_the_path": {"before": {"eV_against_the_top_on_the_structures_mesh": -0.97, "parting_C1–H3_Å": 1.1, "bonded": "it lies clear of the slab"}, "top": {"eV_against_the_top_on_the_structures_mesh": 0.0, "parting_C1–H3_Å": 1.5, "bonded": "C to 1 Mo; H to 2 Mo"}, "after": {"eV_against_the_top_on_the_structures_mesh": -0.5, "parting_C1–H3_Å": 2.27, "bonded": "C to 1 Mo; H to 3 Mo"}}, "at_the_top": {"bonds_to_the_slab_Å": {"C1–Mo(s)": [2.44], "H3–Mo(s)": [1.85, 2.14]}, "own_bonds_Å": {"C1–H2": 1.09, "C1–H4": 1.1, "C1–H5": 1.09}, "bader_charge_e": -0.4, "bader_charges_e": {"C1": -0.26, "H2": 0.01, "H3": -0.16, "H4": 0.0, "H5": 0.01}, "work_function_eV": {"the_layer_alone": 3.7, "with_it": 3.72}, "wavenumbers_cm-1": "1044i 164 208 264 321 471 706 770 1140 1362 1405 1603 2948 3028 3087", "to_the_nearest_spectators_Å": ["H2–H(l) 1.99", "H2–H(l) 1.99", "H5–H(l) 2.02"], "structure_Å": "C1 0.00 0.00 2.37; H2 -0.95 -0.45 2.66; H3 0.14 0.94 1.21; H4 0.11 0.93 2.95; H5 0.83 -0.65 2.64; Mo(s) -0.13 -0.41 -0.03; Mo(s) -0.96 2.16 -0.16; H(l) -0.50 -2.39 2.52; H(l) -2.80 -0.28 1.93; H(l) 2.65 -1.30 2.05"}}, "notes": ["In RPBE the reactant lies above the free molecule at this structure, so barriers and rates from that state mean little there."], "run_times": ["a search for a fragment's layers with the learned potential PET-MAD (128 atoms): 2,259 s on 16 vCPUs (AMD EPYC).", "anneals by molecular dynamics, and relaxations with a learned potential, and not DFT (96 atoms): 105 s on one shared H100.", "relaxations with a learned potential, and not DFT (96 atoms): 1 s on one shared H100.", "rev-vdW-DF2 relaxation of a slab in our DFT code, 5 runs (96 atoms): 73 to 234 s each on 16 vCPUs (AMD EPYC, Intel Xeon).", "rev-vdW-DF2 single point on a slab in our DFT code, with a search for lower electronic states, 3 runs (96 to 101 atoms): 22 to 486 s each on 16 vCPUs (AMD EPYC).", "a search for a fragment's poses with the learned potential PET-MAD (69 atoms): 57 s on 16 vCPUs (AMD EPYC).", "a search for a step's saddles with the learned potential PET-MAD, 2 runs (69 to 101 atoms): 459 to 1,504 s each on 16 vCPUs (AMD EPYC, Intel Xeon).", "a search for a fragment's poses among spectators with the learned potential PET-MAD (101 atoms): 327 s on 16 vCPUs (Intel Xeon).", "rev-vdW-DF2 search for a saddle and its ends in our DFT code, with the learned potential PET-MAD choosing the steps (101 atoms): 1,066 s on 16 vCPUs (AMD EPYC).", "r²SCAN+rVV10 single point on a slab in our DFT code, with a search for lower electronic states, 2 runs (96 to 101 atoms): 133 to 283 s each on 16 vCPUs (AMD EPYC, Intel Xeon).", "optB88-vdW single point on a slab in our DFT code, with a search for lower electronic states, 2 runs (96 to 101 atoms): 44 to 70 s each on 16 vCPUs (AMD EPYC).", "RPBE single point on a slab in our DFT code, with a search for lower electronic states, 2 runs (96 to 101 atoms): 36 to 56 s each on 16 vCPUs (AMD EPYC).", "rev-vdW-DF2 force constants of an adsorbate by finite differences in our DFT code (101 atoms): 475 s on 16 vCPUs (AMD EPYC)."]}